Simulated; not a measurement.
{"subject": "A step of wet etching: the Ge–H bond of Ge(GeH₃)₂(OH)–H, attacked in water by HO₂⁻, as an oxidant, with 3 further water molecules", "context": "The cluster is a free molecule that stands for one site of germanium, with no lattice to hold it. The etchant is met in the SC-1 clean. Clusters and etchants are crossed systematically, so this needn't be a workable etch, and one step's rate isn't a film's etch rate.", "cluster_smiles": "[OH][Ge:1]([GeH3])([GeH3])[H:2]", "etchant_smiles": "[O-:3][OH:4]", "numbered_atoms": "1 is the centre, 2 leaves it, and 3 or an atom like it attacks, and parts from 4. Protons on N, O, S and halogens are free to move, so the names are of the starting forms.", "total_charge": -1, "method": {"search": "A learned potential (OrbMol-v2), with a correction for the solvent that we fitted to DFT, searched at random for the complexes, intermediates and saddles, with protons passing directly or by way of the other molecules. It kept only paths on which the named etchant breaks the named bond, though a water may bind the centre too, and which leave the cluster's other bonds whole. So an attack by another of the molecules, on another bond or on a capping group may be faster. Most of that search ran on a quicker network that we taught to copy the potential, which then refined the lowest. A further search sought only a 1,2-shift, in which the oxidant's O binds one end of the bond, and the other end moves on to it as the oxidant splits. All structures are closed shells, so no path by way of radicals, or of the solid's own electrons and holes, was searched.", "structures_and_vibrations": "B3LYP-D4 in PySCF, in a C-PCM continuum of water with SMD's radii (but at least 2 Å for metals), then converged the lowest candidates, followed each saddle downhill to both its ends by relaxations in short steps, and gave the vibrations, by differences of its forces. Its basis is def2-SVP on H to F, and def2-TZVP on heavier atoms without the main groups' f functions, with diffuse functions on N, chalcogens and halogens. Every structure, vibration and energy here is from DFT or beyond. ", "energies": "Final energies are single points by PySCF, in the def2-TZVPD basis with density fitting, in SMD's continuum of water at 25 °C, with SMD18's radii for Br and I and at least 2 Å for each metal. Elements past Kr have def2's scalar-relativistic core potentials, and there is no other relativity, no spin–orbit coupling and no counterpoise correction. The second continuum is C-PCM, with 1.2 times the van der Waals radii (1.32 Å for H, and at least 2.4 Å for metals) and no surface tensions. The values in a vacuum are on the same structures. There most ions with two or more negative charges don't bind their last electrons, which only the basis holds in. CCSD(T) is a composite estimate of its basis limit in a vacuum, with ωB97M-V's solvation energy added: Hartree–Fock in quadruple zeta, MP2's correlation extrapolated from triple and quadruple zeta (both by PySCF), and Psi4's DLPNO-CCSD(T) less its local MP2 in triple zeta, with its normal cut-offs, but for a tight one on pairs and looser ones on triples. The bases are jun-cc-pV(n+d)Z for H, B to F and Al to Cl, cc-pwCVnZ for the d block, and aug-cc-pwCVnZ less its highest diffuse shell for the heavier p block, with core potentials from Cu on. The d block's outer cores and the heavier p block's d shells are correlated, and other cores are frozen. On 14 small reactions of ours, the local approximation was 0.014 eV (0.6% of their mean size) from canonical CCSD(T) on average, and at most 0.04 eV (3%), and bound every complex a little too weakly.", "charges_and_bond_orders": "Charges, Wiberg's bond orders (both in intrinsic atomic orbitals) and frontier levels are ωB97M-V's in SMD. Atoms are numbered by their lines in that point's own structure, and angles are in degrees.", "free_energies": "A free energy adds to each method's energy the zero-point and thermal terms of a rigid rotor and harmonic oscillator, with Grimme's free-rotor entropy for soft modes, at 1 mol/L. Each state is the lowest arrangement that was found for it, with no symmetry number or entropy of conformers, so values are for one bond. Changes of conformer and of hydrogen bonds, the moves of protons away from an intermediate's centre or within the reactants' and products' complexes, and a metal's uptake of water are all taken to be fast.", "barriers_and_rates": "The barrier is the largest rise in free energy along the path, from the separate reactants, their complex, or any intermediate that is reached before that rise's top. B3LYP-D4, with estimated thermal terms, judges which minima off the path are so reached. But where such a minimum seemed deep enough to raise the barrier, and its way in lay within about 30 kJ/mol of that top, ωB97M-V at 25 °C settles it for all methods. Every method's barrier is along the path that is lowest by ωB97M-V, which needn't be its own lowest. Rates are Eyring's, with no tunnelling or recrossing. The continuum is that of pure water at 25 °C at every temperature, which is a rough stand-in for a hot or concentrated bath, and its own entropy is counted in the energy. Bringing molecules together costs a gas's entropy here, so a barrier from the separate reactants probably grows too fast with temperature, by roughly 15 kJ/mol in 100 K, and these rates give no reliable activation energy."}, "known_errors": "These calculations missed their check against measurements, in every method. On 31 measured rates of molecules in water, ωB97M-V's barriers are 13 kJ/mol (17%) off on average, which is over a hundredfold in rate. It orders 49 of 53 clearly different pairs of molecules' rates rightly, but its differences are about as far off as the measured ones are large. Against 19 etch rates of Si, Ge and their compounds, each taken as one site's barrier, it's 27 kJ/mol (30%) off, and orders only 16 of 21 clear pairs rightly, so it doesn't predict selectivities. Its 22 activation energies are 30 kJ/mol (51%) too low on average. No molecule tested an oxidation, fluoride's attack on Si, or any bond of Si or Ge but Si–O, and nothing tested HfO₂, ZrO₂, a low-k film or any III–V compound but AlN. For bonds of Ge, ωB97M-V rightly makes SiGe slower than Si in TMAH, but with a barrier 40 kJ/mol (46%) too high. That of Ge in H₂O₂ is 57 (83%) too high, which wrongly makes it slower than Si there, though it really etches far faster. In our oxidations by peroxides, ωB97M-V is on average 14 kJ/mol (about 12% of the barrier) above CCSD(T) at 100 highest saddles whose O–O is over 1.7 Å, by up to 49, but on average level with it at 292 shorter ones. So a barrier with a long O–O is probably too high, and its choice between two mechanisms with unlike O–O lengths is unreliable. The products' complex is the lowest oxidised form that was found, which may lie further steps beyond the last saddle. In our own tests, three new searches in place of the one, with an earlier and less thorough way of following them up, moved 102 barriers by 4 kJ/mol (6%) on average, 13 of them by over 10, and by at most 26. Converging and vibrating the structures again in a triple-zeta basis on every atom moved 21 smaller cases' barriers by 1.2 kJ/mol (1.4%) on average, and by at most 4. The forces leave out the grid's response. Adding it, on a finer grid, moved 34 structures' free energies by 0.3 kJ/mol on average (0.4% of a typical barrier), and by at most 3.", "separate_reactants": {"about": "The zero of every level is the cluster alone at 1 mol/L, and the etchant together with its waters at 1 mol/L, each in the continuum. The etchant's waters are arranged as in a further search, for forms with fewer hydrogen bonds, whose softer vibrations lower the free energy. ", "cluster": {"centre": "Ge2", "centre's_charge": 0.59, "centre's_neighbours": [{"atoms": "Ge2–H6", "group": "H, which leaves", "length_ang": 1.544, "bond_order": 0.95, "charge": -0.09}, {"atoms": "Ge2–O1", "group": "OH", "length_ang": 1.845, "bond_order": 0.73, "charge": -0.89, "hydrogen_bonds_accepted": 0, "angle_from_the_leaving_atom": 101}, {"atoms": "Ge2–Ge3", "group": "GeH₃", "length_ang": 2.444, "bond_order": 0.96, "charge": 0.25, "angle_from_the_leaving_atom": 112}, {"atoms": "Ge2–Ge4", "group": "GeH₃", "length_ang": 2.443, "bond_order": 0.96, "charge": 0.25, "angle_from_the_leaving_atom": 112}], "highest_filled_eV": -9.004, "lowest_empty_eV": 1.026}, "etchant_with_its_waters": {"molecules": "HO₂⁻ + 3 H₂O", "highest_filled_eV": -8.871, "imaginary_modes_counted_as_real_per_cm": ["54i"]}}, "mechanism": "oxidation in one step", "lowest_path_found": [{"point": "the reactants' complex", "molecules": "Ge₃H₇O⁻ + H₂O₂ + 3 H₂O", "free_energy_at_25_C_kJ_per_mol": {"ωB97M-V": 28.4, "PBE0-D3(BJ)": 20.9, "r²SCAN-D4": 17.5, "LC-ωPBE-D3(BJ)": 27.7, "ωB97M-V in C-PCM": 18.9}, "energy_without_thermal_terms_by_ωB97M-V_kJ_per_mol": -41.8, "centre": "Ge2", "centre's_charge": 0.58, "centre's_neighbours": [{"atoms": "Ge2–H5", "group": "H, which leaves", "length_ang": 1.557, "bond_order": 0.91, "charge": -0.12}, {"atoms": "Ge2–O1", "group": "O", "length_ang": 1.789, "bond_order": 0.85, "charge": -0.94, "hydrogen_bonds_accepted": 3, "angle_from_the_leaving_atom": 108}, {"atoms": "Ge2–Ge3", "group": "GeH₃", "length_ang": 2.448, "bond_order": 0.95, "charge": 0.22, "angle_from_the_leaving_atom": 109}, {"atoms": "Ge2–Ge4", "group": "GeH₃", "length_ang": 2.447, "bond_order": 0.95, "charge": 0.22, "angle_from_the_leaving_atom": 109}], "imaginary_modes_counted_as_real_per_cm": ["82i"]}, {"point": "saddle 1", "what": "Between the two ends of its descents, Ge2–O6 forms, H5–O6 forms, Ge2–H5 breaks, O6–O7 breaks and H21 moves from O9 to O7.", "unstable_mode_per_cm": "805i", "that_mode_mostly_changes": ["H5–O6"], "free_energy_at_25_C_kJ_per_mol": {"ωB97M-V": 129.7, "PBE0-D3(BJ)": 113.4, "r²SCAN-D4": 82.2, "LC-ωPBE-D3(BJ)": 156.6, "ωB97M-V in C-PCM": 121.9}, "energy_without_thermal_terms_by_ωB97M-V_kJ_per_mol": 63.2, "centre": "Ge2", "centre's_charge": 0.73, "centre's_neighbours": [{"atoms": "Ge2–H5", "group": "H, which leaves", "length_ang": 1.639, "bond_order": 0.63, "charge": -0.04}, {"atoms": "Ge2–O1", "group": "OH", "length_ang": 1.85, "bond_order": 0.69, "charge": -0.86, "hydrogen_bonds_accepted": 1, "angle_from_the_leaving_atom": 117}, {"atoms": "Ge2–Ge3", "group": "GeH₃", "length_ang": 2.488, "bond_order": 0.86, "charge": 0.18, "angle_from_the_leaving_atom": 99}, {"atoms": "Ge2–Ge4", "group": "GeH₃", "length_ang": 2.446, "bond_order": 0.93, "charge": 0.21, "angle_from_the_leaving_atom": 121}, {"atoms": "Ge2–O6", "group": "O(O)", "length_ang": 2.052, "bond_order": 0.42, "charge": -0.62, "hydrogen_bonds_accepted": 0, "angle_from_the_leaving_atom": 50}], "other_changing_bonds": [{"atoms": "H5–O6", "length_ang": 1.609, "bond_order": 0.24}, {"atoms": "O6–O7", "length_ang": 1.751, "bond_order": 0.66}]}, {"point": "the products' complex", "molecules": "Ge₃H₇O₂⁻ + 4 H₂O", "free_energy_at_25_C_kJ_per_mol": {"ωB97M-V": -348.5, "PBE0-D3(BJ)": -346.8, "r²SCAN-D4": -353.4, "LC-ωPBE-D3(BJ)": -347.3, "ωB97M-V in C-PCM": -347.2}, "energy_without_thermal_terms_by_ωB97M-V_kJ_per_mol": -425.7, "centre": "Ge2", "centre's_charge": 0.91, "centre's_neighbours": [{"atoms": "Ge2–H5", "group": "H(O), which leaves", "length_ang": 2.392, "bond_order": 0, "charge": 0.4}, {"atoms": "Ge2–O1", "group": "O", "length_ang": 1.764, "bond_order": 0.92, "charge": -0.98, "hydrogen_bonds_accepted": 3}, {"atoms": "Ge2–Ge3", "group": "GeH₃", "length_ang": 2.449, "bond_order": 0.92, "charge": 0.22}, {"atoms": "Ge2–Ge4", "group": "GeH₃", "length_ang": 2.452, "bond_order": 0.92, "charge": 0.22}, {"atoms": "Ge2–O6", "group": "OH", "length_ang": 1.866, "bond_order": 0.67, "charge": -0.86, "hydrogen_bonds_accepted": 1}]}], "barrier": {"at_25_C_kJ_per_mol": {"ωB97M-V": 129.7, "PBE0-D3(BJ)": 113.4, "r²SCAN-D4": 82.2, "LC-ωPBE-D3(BJ)": 156.6, "ωB97M-V in C-PCM": 121.9}, "range_over_the_methods_kJ_per_mol": 74.4, "that_range_as_percent_of_ωB97M-V's_barrier": 57, "by_ωB97M-V_it_runs": "from the separate reactants to saddle 1", "its_parts_by_ωB97M-V_kJ_per_mol": {"energy_in_a_vacuum": -9.2, "the_continuum": 72.5, "zero_point_energy": 5.2, "thermal_enthalpy": -3.2, "minus_T_times_entropy": 64.4}, "the_same_rise_by_the_structures'_B3LYP-D4_kJ_per_mol": 116.6}, "rates": [{"celsius": 25, "barrier_by_ωB97M-V_kJ_per_mol": 129.7, "log10_of_the_rate_per_second_with_1_mol_per_L_of_etchant": {"ωB97M-V": -9.9, "PBE0-D3(BJ)": -7.1, "r²SCAN-D4": -1.6, "LC-ωPBE-D3(BJ)": -14.6, "ωB97M-V in C-PCM": -8.6}, "log10_of_the_dilute_rate_constant_from_the_separate_reactants_by_ωB97M-V_L_per_mol_s": -9.9}, {"celsius": 80, "barrier_by_ωB97M-V_kJ_per_mol": 141.2, "log10_of_the_rate_per_second_with_1_mol_per_L_of_etchant": {"ωB97M-V": -8.0, "PBE0-D3(BJ)": -5.6, "r²SCAN-D4": -1.0, "LC-ωPBE-D3(BJ)": -12.0, "ωB97M-V in C-PCM": -6.9}}], "another_path": {"mechanism": "oxidation in several steps", "points": ["the reactants' complex", {"point": "held point 1", "what": "No lower saddle was found for this part, in which Ge2–O7 forms. In its place this is the structure relaxed with Ge2–O6 held apart, from which DFT falls to this part's other end when it's let go. But that descent doesn't close the held bond, and stops with those atoms still 3.23 Å apart.", "force_left_on_that_bond_eV_per_ang": 0.06, "free_energy_at_25_C_kJ_per_mol": {"ωB97M-V": 38.5, "PBE0-D3(BJ)": 42.5, "r²SCAN-D4": 38.1, "LC-ωPBE-D3(BJ)": 44.6, "ωB97M-V in C-PCM": 33.0}, "energy_without_thermal_terms_by_ωB97M-V_kJ_per_mol": -31.1, "centre": "Ge2", "centre's_charge": 0.57, "centre's_neighbours": [{"atoms": "Ge2–H5", "group": "H, which leaves", "length_ang": 1.544, "bond_order": 0.92, "charge": -0.1}, {"atoms": "Ge2–O1", "group": "OH", "length_ang": 1.886, "bond_order": 0.64, "charge": -0.93, "hydrogen_bonds_accepted": 0, "angle_from_the_leaving_atom": 102}, {"atoms": "Ge2–Ge3", "group": "GeH₃", "length_ang": 2.435, "bond_order": 0.96, "charge": 0.25, "angle_from_the_leaving_atom": 114}, {"atoms": "Ge2–Ge4", "group": "GeH₃", "length_ang": 2.427, "bond_order": 0.97, "charge": 0.27, "angle_from_the_leaving_atom": 115}, {"atoms": "Ge2–O6", "group": "OH(O)", "length_ang": 3.658, "bond_order": 0, "charge": -0.5, "hydrogen_bonds_accepted": 0, "angle_from_the_leaving_atom": 91}]}, {"point": "intermediate 1", "what": "an adduct", "molecules": "Ge₃H₉O₃⁻ + 3 H₂O", "free_energy_at_25_C_kJ_per_mol": {"ωB97M-V": 30.5, "PBE0-D3(BJ)": 35.9, "r²SCAN-D4": 28.4, "LC-ωPBE-D3(BJ)": 38.3, "ωB97M-V in C-PCM": 19.9}, "energy_without_thermal_terms_by_ωB97M-V_kJ_per_mol": -43.5, "centre": "Ge2", "centre's_charge": 0.58, "centre's_neighbours": [{"atoms": "Ge2–H5", "group": "H, which leaves", "length_ang": 1.545, "bond_order": 0.91, "charge": -0.11}, {"atoms": "Ge2–O1", "group": "OH", "length_ang": 2.001, "bond_order": 0.48, "charge": -0.91, "hydrogen_bonds_accepted": 1, "angle_from_the_leaving_atom": 88}, {"atoms": "Ge2–Ge3", "group": "GeH₃", "length_ang": 2.449, "bond_order": 0.94, "charge": 0.23, "angle_from_the_leaving_atom": 123}, {"atoms": "Ge2–Ge4", "group": "GeH₃", "length_ang": 2.441, "bond_order": 0.95, "charge": 0.24, "angle_from_the_leaving_atom": 119}, {"atoms": "Ge2–O6", "group": "O(O)", "length_ang": 2.135, "bond_order": 0.35, "charge": -0.56, "hydrogen_bonds_accepted": 1, "angle_from_the_leaving_atom": 81}]}, {"point": "saddle 2", "what": "Between the two ends of its descents, H5–O6 forms, Ge2–H5 breaks and O6–O7 breaks.", "unstable_mode_per_cm": "778i", "that_mode_mostly_changes": ["H5–O6"], "free_energy_at_25_C_kJ_per_mol": {"ωB97M-V": 135.1, "PBE0-D3(BJ)": 120.8, "r²SCAN-D4": 89.0, "LC-ωPBE-D3(BJ)": 163.7, "ωB97M-V in C-PCM": 124.9}, "energy_without_thermal_terms_by_ωB97M-V_kJ_per_mol": 67.2, "centre": "Ge2", "centre's_charge": 0.73, "centre's_neighbours": [{"atoms": "Ge2–H5", "group": "H, which leaves", "length_ang": 1.638, "bond_order": 0.64, "charge": -0.04}, {"atoms": "Ge2–O1", "group": "OH", "length_ang": 1.873, "bond_order": 0.65, "charge": -0.82, "hydrogen_bonds_accepted": 2, "angle_from_the_leaving_atom": 119}, {"atoms": "Ge2–Ge3", "group": "GeH₃", "length_ang": 2.495, "bond_order": 0.86, "charge": 0.17, "angle_from_the_leaving_atom": 97}, {"atoms": "Ge2–Ge4", "group": "GeH₃", "length_ang": 2.447, "bond_order": 0.93, "charge": 0.23, "angle_from_the_leaving_atom": 120}, {"atoms": "Ge2–O6", "group": "O(O)", "length_ang": 2.023, "bond_order": 0.44, "charge": -0.61, "hydrogen_bonds_accepted": 0, "angle_from_the_leaving_atom": 51}], "other_changing_bonds": [{"atoms": "H5–O6", "length_ang": 1.627, "bond_order": 0.23}, {"atoms": "O6–O7", "length_ang": 1.738, "bond_order": 0.67}]}, "the products' complex"], "barrier_at_25_C_kJ_per_mol": {"ωB97M-V": 135.1, "PBE0-D3(BJ)": 120.8, "r²SCAN-D4": 89.0, "LC-ωPBE-D3(BJ)": 163.7, "ωB97M-V in C-PCM": 124.9}}, "rival_saddles": [{"between_the_same_states_as": "saddle 1", "point": "saddle 3", "what": "Between the two ends of its descents, Ge2–O6 forms, H5–O6 forms, Ge2–H5 breaks, O6–O7 breaks, H11 moves from O1 to O9 and H21 moves from O9 to O7.", "unstable_mode_per_cm": "792i", "that_mode_mostly_changes": ["H5–O6", "Ge2–H5"], "free_energy_at_25_C_kJ_per_mol": {"ωB97M-V": 142.2, "PBE0-D3(BJ)": 112.5, "r²SCAN-D4": 75.2, "LC-ωPBE-D3(BJ)": 167.8, "ωB97M-V in C-PCM": 146.4}, "energy_without_thermal_terms_by_ωB97M-V_kJ_per_mol": 81.1, "centre": "Ge2", "centre's_charge": 0.57, "centre's_neighbours": [{"atoms": "Ge2–H5", "group": "H, which leaves", "length_ang": 1.673, "bond_order": 0.59, "charge": 0.06}, {"atoms": "Ge2–O1", "group": "OH", "length_ang": 1.841, "bond_order": 0.74, "charge": -0.86, "hydrogen_bonds_accepted": 1, "angle_from_the_leaving_atom": 105}, {"atoms": "Ge2–Ge3", "group": "GeH₃", "length_ang": 2.447, "bond_order": 0.95, "charge": 0.28, "angle_from_the_leaving_atom": 112}, {"atoms": "Ge2–Ge4", "group": "GeH₃", "length_ang": 2.451, "bond_order": 0.94, "charge": 0.27, "angle_from_the_leaving_atom": 108}, {"atoms": "Ge2–O6", "group": "O(O)", "length_ang": 2.841, "bond_order": 0.16, "charge": -0.62, "hydrogen_bonds_accepted": 2, "angle_from_the_leaving_atom": 14}], "other_changing_bonds": [{"atoms": "H5–O6", "length_ang": 1.281, "bond_order": 0.34}, {"atoms": "O6–O7", "length_ang": 1.807, "bond_order": 0.61}]}], "net_reaction": {"about": "That bond's reaction with the neutral reagent, between separate molecules in the continuum with no explicit water, each at 1 mol/L but for water, which is pure. The path's own products may differ from these, as by taking up water. Against eight measured equilibria, ωB97M-V's net reactions are 28 kJ/mol (109%) too favourable for the four in which HF replaces a borate's OH, and 6 (47%) off on average for the rest.", "smiles": "OO + [OH][GeH]([GeH3])[GeH3] >> O + [OH][Ge]([OH])([GeH3])[GeH3]", "free_energy_at_25_C_kJ_per_mol": {"ωB97M-V": -376.1, "PBE0-D3(BJ)": -369.9, "r²SCAN-D4": -372.4, "LC-ωPBE-D3(BJ)": -376.2, "CCSD(T)": -385.4, "ωB97M-V in C-PCM": -368.3}, "energy_without_thermal_terms_by_ωB97M-V_kJ_per_mol": -393.0}, "starts_in_the_search": 11366, "doubts": ["Some of these results are doubtful; see the notes after them."], "series": ["Ge–H, with OH or GeH₃ on the centre, in which what changes is the number of GeH₃ groups on the centre", "M(OH)–H with two M′H₃ groups, in which what changes is the elements M and M′", "Ge(GeH₃)₂(OH)–H with each etchant"], "structures_ang": {"the separate cluster": ["O 2.057 -0.289 0.924", "Ge 0.764 0.193 -0.300", "Ge -0.419 -1.825 -1.007", "Ge -0.672 1.883 0.724", "H 1.656 -0.690 1.712", "H 1.636 0.779 -1.431", "H -1.472 -1.474 -2.078", "H 0.562 -2.861 -1.594", "H -1.140 -2.458 0.201", "H -1.389 1.284 1.951", "H 0.155 3.101 1.184", "H -1.737 2.357 -0.285"], "the reactants' complex": ["O -0.884 -0.664 -0.327", "Ge 0.516 -0.382 -1.404", "Ge 2.580 -0.457 -0.092", "Ge 0.246 1.756 -2.564", "H 0.550 -1.521 -2.467", "O -1.671 1.434 0.863", "O -0.428 1.999 1.344", "O -3.019 -1.594 -1.532", "O -0.239 -1.934 1.835", "O 0.155 0.269 3.341", "H -1.353 0.587 0.350", "H 2.738 -1.814 0.635", "H 3.824 -0.262 -0.989", "H 2.600 0.650 0.983", "H 0.425 2.954 -1.607", "H 1.283 1.907 -3.700", "H -1.161 1.868 -3.196", "H -0.212 1.417 2.124", "H -2.193 -1.224 -1.082", "H -3.387 -0.844 -2.022", "H 0.615 -2.358 1.659", "H -0.486 -1.470 0.959", "H 0.016 -0.584 2.845", "H -0.514 0.265 4.042"], "saddle 1": ["O -1.409 0.234 0.196", "Ge 0.057 1.362 0.176", "Ge -0.201 2.159 2.519", "Ge 2.146 0.097 0.033", "H -0.112 2.794 -0.603", "O -0.055 1.760 -1.834", "O -0.011 0.718 -3.240", "O -0.045 -3.126 -0.401", "O -1.256 -1.275 -2.125", "O -0.898 -1.772 1.950", "H -1.454 -0.288 -0.640", "H 0.849 3.247 2.853", "H -1.594 2.785 2.781", "H -0.014 1.021 3.554", "H 2.233 -0.690 -1.293", "H 3.354 1.058 0.094", "H 2.284 -0.902 1.203", "H -1.120 -0.997 1.370", "H -0.282 -2.729 0.464", "H -0.440 -2.510 -1.056", "H -0.770 -0.538 -2.622", "H -2.046 -1.482 -2.645", "H 0.942 0.536 -3.229", "H -0.159 -1.461 2.495"], "the products' complex": ["O -0.895 -0.311 -0.553", "Ge 0.171 0.754 0.363", "Ge 1.809 1.868 -1.078", "Ge -1.097 2.153 1.927", "H 0.790 -0.750 2.118", "O 1.284 -0.331 1.395", "O -3.455 -0.005 -0.003", "O 0.490 -1.453 -2.460", "O -0.918 -2.813 0.418", "O 2.058 -2.415 -0.320", "H -0.076 -0.972 -1.769", "H 1.107 2.452 -2.322", "H 2.886 0.868 -1.551", "H 2.512 3.022 -0.334", "H -0.146 2.933 2.859", "H -2.028 1.280 2.798", "H -1.966 3.171 1.159", "H -2.472 -0.112 -0.202", "H -3.494 0.139 0.953", "H 0.914 -0.749 -2.971", "H -0.949 -1.869 0.085", "H 0.019 -3.044 0.301", "H 1.599 -2.119 -1.138", "H 1.857 -1.698 0.324"], "held point 1": ["O -3.461 0.660 -0.122", "Ge -1.619 0.426 0.206", "Ge -0.630 2.599 -0.274", "Ge -1.679 -0.309 2.519", "H -1.248 -0.662 -0.825", "O 1.787 0.432 1.542", "O 0.888 -0.156 0.549", "O 1.959 0.154 -1.764", "O 1.101 -2.802 0.341", "O 1.663 -2.463 -2.467", "H -3.612 0.929 -1.040", "H 0.460 2.956 0.763", "H 0.027 2.621 -1.672", "H -1.692 3.722 -0.231", "H -0.767 0.579 3.389", "H -3.111 -0.224 3.095", "H -1.195 -1.767 2.644", "H 1.035 -1.818 0.512", "H 1.537 0.076 -0.831", "H 1.409 0.802 -2.230", "H 1.312 -2.841 -0.614", "H 1.511 1.366 1.552", "H 1.793 -1.493 -2.296", "H 2.532 -2.786 -2.748"], "intermediate 1": ["O -0.099 1.897 1.391", "Ge -0.088 -0.040 0.889", "Ge 1.585 0.196 -0.884", "Ge 0.692 -0.790 3.077", "H -1.606 0.063 0.622", "O -0.474 -2.053 0.290", "O 0.749 -2.805 0.055", "O -1.612 -1.694 -2.080", "O -1.786 1.056 -2.682", "O -1.169 3.020 -0.759", "H 0.798 2.215 1.574", "H 2.985 -0.220 -0.372", "H 1.701 1.675 -1.324", "H 1.289 -0.645 -2.143", "H 1.901 0.051 3.548", "H 1.131 -2.275 3.079", "H -0.414 -0.637 4.147", "H -0.482 3.551 -1.189", "H -1.154 -1.864 -1.203", "H -1.001 -2.037 -2.749", "H -1.540 1.646 -1.935", "H -1.681 0.132 -2.364", "H -0.728 2.645 0.062", "H 1.003 -3.089 0.950"], "saddle 2": ["O -1.322 -0.219 0.135", "Ge -0.094 0.435 -1.118", "Ge -1.478 0.220 -3.183", "Ge 0.317 2.814 -0.723", "H 1.137 -0.535 -1.596", "O 1.419 -0.322 -0.008", "O 1.793 -0.169 1.682", "O 1.524 -2.728 2.336", "O -0.529 0.988 2.516", "O -1.033 -2.793 1.155", "H -2.235 -0.093 -0.171", "H -0.701 0.766 -4.407", "H -1.836 -1.254 -3.495", "H -2.813 1.004 -3.105", "H 0.886 3.473 -1.999", "H 1.320 3.045 0.428", "H -1.004 3.533 -0.372", "H 2.656 0.265 1.597", "H 2.148 -3.254 1.815", "H 1.723 -1.778 2.098", "H -1.008 0.624 1.740", "H 0.388 0.672 2.331", "H -0.141 -2.805 1.567", "H -1.119 -1.888 0.779"], "saddle 3": ["O 0.681 -0.012 -1.651", "Ge 0.671 -0.971 -0.081", "Ge 2.555 -0.118 1.226", "Ge 0.676 -3.351 -0.668", "H -0.795 -0.620 0.644", "O -1.870 0.076 0.640", "O -3.485 0.845 0.895", "O -0.628 2.330 1.330", "O -2.052 0.328 -1.989", "O 1.023 2.662 -0.909", "H -0.251 0.090 -1.964", "H 3.081 -1.237 2.146", "H 3.680 0.323 0.269", "H 2.124 1.080 2.091", "H 0.598 -4.207 0.611", "H -0.536 -3.669 -1.566", "H 1.970 -3.704 -1.431", "H -3.497 0.727 1.857", "H 0.014 2.060 2.004", "H -1.101 1.479 1.079", "H -2.236 1.258 -2.188", "H -2.051 0.268 -0.982", "H 0.446 2.622 -0.112", "H 0.983 1.741 -1.251"]}, "notes_on_the_results": {"doubts": ["By r²SCAN-D4, saddle 3 is lower than saddle 1, so its own lowest path would cross that one."]}, "run_times": ["search by a learned potential (OrbMol-v2) plus a model of solvation, 2 runs (24 atoms): 345 to 520 s each on 32 vCPUs (AMD EPYC).", "convergence of saddles, with the descents to their ends, by B3LYP-D4 in C-PCM water, in PySCF, 4 runs (24 atoms): 522 to 1,842 s each on 8 vCPUs (AMD EPYC, Intel Xeon).", "relaxation of the lowest candidates by B3LYP-D4 in C-PCM water, in PySCF, 4 runs (24 atoms): 164 to 514 s each on 8 vCPUs (Intel Xeon).", "vibrations by B3LYP-D4 in C-PCM water, in PySCF, 9 runs (12 to 24 atoms): 180 to 1,360 s each on 16 vCPUs (AMD EPYC, Intel Xeon).", "def2-TZVPD single points in PySCF, in four functionals in SMD water, and in ωB97M-V also in C-PCM and a vacuum, 15 runs (3 to 24 atoms): 18 to 1,367 s each on 4 vCPUs (AMD EPYC, Intel Xeon).", "search by a learned potential (OrbMol-v2) plus a model of solvation, 4 runs (12 to 13 atoms): 18 to 329 s each on 16 vCPUs (AMD EPYC, Intel Xeon).", "relaxation of the lowest candidates by B3LYP-D4 in C-PCM water, in PySCF, 6 runs (3 to 13 atoms): 17 to 264 s each on 4 vCPUs (AMD EPYC).", "vibrations by B3LYP-D4 in C-PCM water, in PySCF, 4 runs (3 to 12 atoms): 7 to 170 s each on 4 vCPUs (AMD EPYC).", "search by a learned potential (OrbMol-v2) plus a model of solvation, with no result as it stopped with an error: 42 s on 16 vCPUs (Intel Xeon).", "search by a learned potential (OrbMol-v2) plus a model of solvation, 2 runs (3 to 4 atoms): 10 to 60 s each on 4 vCPUs (AMD EPYC)."]}